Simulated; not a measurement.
{"formula": "LiAlO2", "space_group": "R-3m", "property": "orbital make-up of the electronic states", "method": {"name": "r²SCAN, with Löwdin's projections of the states", "program": "our DFT code", "known_error": "In our tests on 61 crystals, our DFT code and VASP agreed within 0.05 eV on a centre and 1 point on a share nine times in ten, but another choice of orbitals often changes a share by 10 to 60% of itself, and typically moves a centre by 0.1 eV, or by 0.3 for an early metal's d and 0.7 for a metal's p."}, "notes": ["Our DFT code projects the states on free atoms' orbitals, made orthogonal by Löwdin's method, and our own script averages over energy, so counts and shares are approximate.", "A shell's centre is the mean energy of the middle 80% of its filled states, over all its element's atoms, and its marks are the means around their 10% and 90% points. Its count includes its share of the bonds, so a formally empty shell has one too.", "What a shell has below the lowest energy that is counted, as in the 2s bands of N, O and F, is left out, so its count can be short.", "Energies are from the valence-band top, and states are counted down to −12 eV. A shell may have gaps between its marks, so its centre is a mean and needn't be a level. Weight in a distant band can pull a mark far out, and the centre too.", "The shares of the highest filled and the lowest empty state are means over any states that are degenerate with them. Those within 0.3 eV can differ, since a flatter band nearby can outweigh that state.", "The remaining notes are on the crystal's structure and ground state.", "The measured crystal that matches it was made under high pressure, and may be only metastable at normal pressure.", "The gap in r²SCAN is typically 20 to 30% too narrow, by our tests."], "caution": "Some of these results are doubtful; see the notes after them.", "structure": {"cell": {"a": 2.797, "c": 14.162}, "sites": [["Li", "3a", 0, 0, 0], ["Al", "3b", 0, 0, 0.5], ["O", "6c", 0, 0, 0.2385]], "relaxed_in": "r²SCAN", "starting_structure": "a measured one from the Crystallography Open Database"}, "values": {"filled_shells": {"Al 3p": {"electrons_per_atom": 0.7, "centre_eV": -3.53, "lower_mark_eV": -4.9, "upper_mark_eV": -1.6}, "O 2p": {"electrons_per_atom": 5.2, "centre_eV": -2.25, "lower_mark_eV": -4.9, "upper_mark_eV": -0.5}}, "shares_within_0.3_eV_of_the_valence_band_top_percent": {"O 2p": 98, "Al 3p": 1, "the rest": 1}, "shares_within_0.3_eV_of_the_conduction_band_bottom_percent": {"O 2p": 3, "Al 3p": 1, "the rest": 96}, "shares_of_the_highest_filled_state_percent": {"O 2p": 99, "the rest": 1}, "shares_of_the_lowest_empty_state_percent": {"O 2p": 1, "the rest": 99}}, "ground_state": {"method": "r²SCAN", "program": "our DFT code", "energy_above_hull_meV_per_atom": 0, "magnetic_order": "none"}, "notes_on_the_results": {"notes": ["The rest of the states lies in shells that aren't named, such as most elements' outer s, or in no orbital, as between the atoms. At the conduction-band bottom it is so large that the named shells are a poor description. Most metals' empty p shells aren't projected on, so their neighbours' counts and shares take in part of that weight."]}, "run_times": {"this_property": ["Our DFT code, r²SCAN single point with density of states (4 atoms, 11×11×11 k-mesh, 23×23×23 k-mesh for the density of states): 13 s on 4 vCPUs (AMD EPYC)."]}}